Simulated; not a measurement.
{"subject": "A step of wet etching: the Ge–Si bond of Ge(SiH₃)₃–SiH₃, attacked in water by water, helped by NH₃, with 3 further water molecules", "context": "The cluster is a free molecule that stands for one site of SiGe, with no lattice to hold it. The etchant is met in ammonia and the SC-1 clean. Clusters and etchants are crossed systematically, so this needn't be a workable etch, and one step's rate isn't a film's etch rate.", "cluster_smiles": "[SiH3][Ge:1]([SiH3])([SiH3])[SiH3:2]", "etchant_smiles": "[OH2:3].N", "numbered_atoms": "1 is the centre, 2 leaves it, and 3 or an atom like it attacks. Protons on N, O, S and halogens are free to move, so the names are of the starting forms.", "total_charge": 0, "method": {"search": "A learned potential (OrbMol-v2), with a correction for the solvent that we fitted to DFT, searched at random for the complexes, intermediates and saddles, with protons passing directly or by way of the other molecules. It kept only paths on which the named etchant breaks the named bond, though a water may bind the centre too, and which leave the cluster's other bonds whole. So an attack by another of the molecules, on another bond or on a capping group may be faster. Most of that search ran on a quicker network that we taught to copy the potential, which then refined the lowest. All structures are closed shells, so no path by way of radicals, or of the solid's own electrons and holes, was searched.", "structures_and_vibrations": "B3LYP-D4 in PySCF, in a C-PCM continuum of water with SMD's radii (but at least 2 Å for metals), then converged the lowest candidates, followed each saddle downhill to both its ends by relaxations in short steps, and gave the vibrations, by differences of its forces. Its basis is def2-SVP on H to F, and def2-TZVP on heavier atoms without the main groups' f functions, with diffuse functions on N, chalcogens and halogens. Every structure, vibration and energy here is from DFT or beyond. ", "energies": "Final energies are single points by PySCF, in the def2-TZVPD basis with density fitting, in SMD's continuum of water at 25 °C, with SMD18's radii for Br and I and at least 2 Å for each metal. Elements past Kr have def2's scalar-relativistic core potentials, and there is no other relativity, no spin–orbit coupling and no counterpoise correction. The second continuum is C-PCM, with 1.2 times the van der Waals radii (1.32 Å for H, and at least 2.4 Å for metals) and no surface tensions. The values in a vacuum are on the same structures. There most ions with two or more negative charges don't bind their last electrons, which only the basis holds in. CCSD(T) is a composite estimate of its basis limit in a vacuum, with ωB97M-V's solvation energy added: Hartree–Fock in quadruple zeta, MP2's correlation extrapolated from triple and quadruple zeta (both by PySCF), and Psi4's DLPNO-CCSD(T) less its local MP2 in triple zeta, with its normal cut-offs, but for a tight one on pairs and looser ones on triples. The bases are jun-cc-pV(n+d)Z for H, B to F and Al to Cl, cc-pwCVnZ for the d block, and aug-cc-pwCVnZ less its highest diffuse shell for the heavier p block, with core potentials from Cu on. The d block's outer cores and the heavier p block's d shells are correlated, and other cores are frozen. On 14 small reactions of ours, the local approximation was 0.014 eV (0.6% of their mean size) from canonical CCSD(T) on average, and at most 0.04 eV (3%), and bound every complex a little too weakly.", "charges_and_bond_orders": "Charges, Wiberg's bond orders (both in intrinsic atomic orbitals) and frontier levels are ωB97M-V's in SMD. Atoms are numbered by their lines in that point's own structure, and angles are in degrees.", "free_energies": "A free energy adds to each method's energy the zero-point and thermal terms of a rigid rotor and harmonic oscillator, with Grimme's free-rotor entropy for soft modes, at 1 mol/L. Each state is the lowest arrangement that was found for it, with no symmetry number or entropy of conformers, so values are for one bond. Changes of conformer and of hydrogen bonds, the moves of protons away from an intermediate's centre or within the reactants' and products' complexes, and a metal's uptake of water are all taken to be fast.", "barriers_and_rates": "The barrier is the largest rise in free energy along the path, from the separate reactants, their complex, or any intermediate that is reached before that rise's top. B3LYP-D4, with estimated thermal terms, judges which minima off the path are so reached. But where such a minimum seemed deep enough to raise the barrier, and its way in lay within about 30 kJ/mol of that top, ωB97M-V at 25 °C settles it for all methods. Every method's barrier is along the path that is lowest by ωB97M-V, which needn't be its own lowest. Rates are Eyring's, with no tunnelling or recrossing. The continuum is that of pure water at 25 °C at every temperature, which is a rough stand-in for a hot or concentrated bath, and its own entropy is counted in the energy. Bringing molecules together costs a gas's entropy here, so a barrier from the separate reactants probably grows too fast with temperature, by roughly 15 kJ/mol in 100 K, and these rates give no reliable activation energy."}, "known_errors": "These calculations missed their check against measurements, in every method. On 31 measured rates of molecules in water, ωB97M-V's barriers are 13 kJ/mol (17%) off on average, which is over a hundredfold in rate. It orders 49 of 53 clearly different pairs of molecules' rates rightly, but its differences are about as far off as the measured ones are large. Against 19 etch rates of Si, Ge and their compounds, each taken as one site's barrier, it's 27 kJ/mol (30%) off, and orders only 16 of 21 clear pairs rightly, so it doesn't predict selectivities. Its 22 activation energies are 30 kJ/mol (51%) too low on average. No molecule tested an oxidation, fluoride's attack on Si, or any bond of Si or Ge but Si–O, and nothing tested HfO₂, ZrO₂, a low-k film or any III–V compound but AlN. For bonds of Ge, ωB97M-V rightly makes SiGe slower than Si in TMAH, but with a barrier 40 kJ/mol (46%) too high. That of Ge in H₂O₂ is 57 (83%) too high, which wrongly makes it slower than Si there, though it really etches far faster. Water's own path also runs in such a bath, so a barrier above water's doesn't mean that this etchant slows the step. In our own tests, three new searches in place of the one, with an earlier and less thorough way of following them up, moved 102 barriers by 4 kJ/mol (6%) on average, 13 of them by over 10, and by at most 26. Converging and vibrating the structures again in a triple-zeta basis on every atom moved 21 smaller cases' barriers by 1.2 kJ/mol (1.4%) on average, and by at most 4. The forces leave out the grid's response. Adding it, on a finer grid, moved 34 structures' free energies by 0.3 kJ/mol on average (0.4% of a typical barrier), and by at most 3.", "separate_reactants": {"about": "The zero of every level is the cluster alone at 1 mol/L, and the etchant together with its waters at 1 mol/L, each in the continuum.", "cluster": {"centre": "Ge2", "centre's_charge": -0.31, "centre's_neighbours": [{"atoms": "Ge2–Si5", "group": "SiH₃, which leaves", "length_ang": 2.39, "bond_order": 0.98, "charge": 0.46}, {"atoms": "Ge2–Si1", "group": "SiH₃", "length_ang": 2.391, "bond_order": 0.98, "charge": 0.46, "angle_from_the_leaving_atom": 109}, {"atoms": "Ge2–Si3", "group": "SiH₃", "length_ang": 2.39, "bond_order": 0.98, "charge": 0.46, "angle_from_the_leaving_atom": 110}, {"atoms": "Ge2–Si4", "group": "SiH₃", "length_ang": 2.39, "bond_order": 0.98, "charge": 0.46, "angle_from_the_leaving_atom": 110}], "highest_filled_eV": -9.599, "lowest_empty_eV": 0.896}, "etchant_with_its_waters": {"molecules": "NH₃ + 4 H₂O", "highest_filled_eV": -10.638, "imaginary_modes_counted_as_real_per_cm": ["34i"]}}, "mechanism": "direct: no adduct of the new group was found to lie on the path", "lowest_path_found": [{"point": "the reactants' complex", "molecules": "GeSi₄H₁₂ + NH₃ + 4 H₂O", "free_energy_at_25_C_kJ_per_mol": {"ωB97M-V": 31.8, "PBE0-D3(BJ)": 31.2, "r²SCAN-D4": 32.2, "LC-ωPBE-D3(BJ)": 30.8, "ωB97M-V in C-PCM": 40.7}, "energy_without_thermal_terms_by_ωB97M-V_kJ_per_mol": -25.7, "centre": "Ge2", "centre's_charge": -0.31, "centre's_neighbours": [{"atoms": "Ge2–Si5", "group": "SiH₃, which leaves", "length_ang": 2.39, "bond_order": 0.98, "charge": 0.45}, {"atoms": "Ge2–Si1", "group": "SiH₃", "length_ang": 2.391, "bond_order": 0.99, "charge": 0.45, "angle_from_the_leaving_atom": 110}, {"atoms": "Ge2–Si3", "group": "SiH₃", "length_ang": 2.392, "bond_order": 0.98, "charge": 0.46, "angle_from_the_leaving_atom": 113}, {"atoms": "Ge2–Si4", "group": "SiH₃", "length_ang": 2.393, "bond_order": 0.98, "charge": 0.46, "angle_from_the_leaving_atom": 108}]}, {"point": "saddle 1", "what": "Between the two ends of its descents, Ge2–O8 forms and Ge2–Si5 breaks.", "unstable_mode_per_cm": "90i", "that_mode_mostly_changes": ["Ge2–Si5"], "free_energy_at_25_C_kJ_per_mol": {"ωB97M-V": 186.4, "PBE0-D3(BJ)": 174.1, "r²SCAN-D4": 173.0, "LC-ωPBE-D3(BJ)": 198.5, "ωB97M-V in C-PCM": 189.5}, "energy_without_thermal_terms_by_ωB97M-V_kJ_per_mol": 125.8, "centre": "Ge2", "centre's_charge": 0.21, "centre's_neighbours": [{"atoms": "Ge2–Si5", "group": "SiH₃, which leaves", "length_ang": 2.83, "bond_order": 0.53, "charge": 0.0}, {"atoms": "Ge2–Si1", "group": "SiH₃", "length_ang": 2.48, "bond_order": 0.81, "charge": 0.28, "angle_from_the_leaving_atom": 168}, {"atoms": "Ge2–Si3", "group": "SiH₃", "length_ang": 2.399, "bond_order": 0.95, "charge": 0.41, "angle_from_the_leaving_atom": 88}, {"atoms": "Ge2–Si4", "group": "SiH₃", "length_ang": 2.4, "bond_order": 0.95, "charge": 0.4, "angle_from_the_leaving_atom": 85}, {"atoms": "Ge2–O8", "group": "OH", "length_ang": 1.943, "bond_order": 0.53, "charge": -0.81, "hydrogen_bonds_accepted": 2, "angle_from_the_leaving_atom": 82}]}, {"point": "intermediate 1", "what": "an intermediate with the bond broken and a new group on the centre", "molecules": "GeSi₃H₁₀O + SiH₃⁻ + NH₄⁺ + 3 H₂O", "free_energy_at_25_C_kJ_per_mol": {"ωB97M-V": 159.7, "PBE0-D3(BJ)": 154.5, "r²SCAN-D4": 152.8, "LC-ωPBE-D3(BJ)": 169.3, "ωB97M-V in C-PCM": 165.7}, "energy_without_thermal_terms_by_ωB97M-V_kJ_per_mol": 102.1, "centre": "Ge2", "centre's_charge": 0.29, "centre's_neighbours": [{"atoms": "Ge2–Si5", "group": "SiH₃, which leaves", "length_ang": 4.174, "bond_order": 0, "charge": -0.26}, {"atoms": "Ge2–Si1", "group": "SiH₃", "length_ang": 2.398, "bond_order": 0.97, "charge": 0.43, "angle_from_the_leaving_atom": 138}, {"atoms": "Ge2–Si3", "group": "SiH₃", "length_ang": 2.401, "bond_order": 0.97, "charge": 0.42, "angle_from_the_leaving_atom": 64}, {"atoms": "Ge2–Si4", "group": "SiH₃", "length_ang": 2.403, "bond_order": 0.96, "charge": 0.42, "angle_from_the_leaving_atom": 107}, {"atoms": "Ge2–O10", "group": "OH", "length_ang": 1.853, "bond_order": 0.71, "charge": -0.81, "hydrogen_bonds_accepted": 2, "angle_from_the_leaving_atom": 48}]}, {"point": "saddle 2", "what": "Between the two ends of its descents, H30 moves from O10 to Si5.", "unstable_mode_per_cm": "1158i", "that_mode_mostly_changes": ["O10–H30", "Si5–H30"], "free_energy_at_25_C_kJ_per_mol": {"ωB97M-V": 171.5, "PBE0-D3(BJ)": 159.4, "r²SCAN-D4": 149.4, "LC-ωPBE-D3(BJ)": 174.9, "ωB97M-V in C-PCM": 176.1}, "energy_without_thermal_terms_by_ωB97M-V_kJ_per_mol": 121.7, "centre": "Ge2", "centre's_charge": 0.3, "centre's_neighbours": [{"atoms": "Ge2–Si5", "group": "SiH₃, which leaves", "length_ang": 4.114, "bond_order": 0, "charge": 0.02}, {"atoms": "Ge2–Si1", "group": "SiH₃", "length_ang": 2.4, "bond_order": 0.96, "charge": 0.41, "angle_from_the_leaving_atom": 135}, {"atoms": "Ge2–Si3", "group": "SiH₃", "length_ang": 2.405, "bond_order": 0.96, "charge": 0.4, "angle_from_the_leaving_atom": 67}, {"atoms": "Ge2–Si4", "group": "SiH₃", "length_ang": 2.403, "bond_order": 0.96, "charge": 0.4, "angle_from_the_leaving_atom": 112}, {"atoms": "Ge2–O10", "group": "OH", "length_ang": 1.82, "bond_order": 0.79, "charge": -0.87, "hydrogen_bonds_accepted": 2, "angle_from_the_leaving_atom": 44}], "other_changing_bonds": [{"atoms": "Si5–H30", "length_ang": 1.826, "bond_order": 0.56}, {"atoms": "O10–H30", "length_ang": 1.25, "bond_order": 0.38}]}, {"point": "the products' complex", "molecules": "GeSi₃H₁₀O + SiH₄ + NH₃ + 3 H₂O", "free_energy_at_25_C_kJ_per_mol": {"ωB97M-V": 48.2, "PBE0-D3(BJ)": 60.3, "r²SCAN-D4": 52.7, "LC-ωPBE-D3(BJ)": 53.2, "ωB97M-V in C-PCM": 57.8}, "energy_without_thermal_terms_by_ωB97M-V_kJ_per_mol": 0.7, "centre": "Ge2", "centre's_charge": 0.29, "centre's_neighbours": [{"atoms": "Ge2–Si5", "group": "SiH₄, which leaves", "length_ang": 4.764, "bond_order": 0, "charge": 0.57}, {"atoms": "Ge2–Si1", "group": "SiH₃", "length_ang": 2.404, "bond_order": 0.96, "charge": 0.43}, {"atoms": "Ge2–Si3", "group": "SiH₃", "length_ang": 2.399, "bond_order": 0.97, "charge": 0.43}, {"atoms": "Ge2–Si4", "group": "SiH₃", "length_ang": 2.402, "bond_order": 0.96, "charge": 0.42}, {"atoms": "Ge2–O8", "group": "OH", "length_ang": 1.851, "bond_order": 0.72, "charge": -0.82, "hydrogen_bonds_accepted": 2}]}], "barrier": {"at_25_C_kJ_per_mol": {"ωB97M-V": 186.4, "PBE0-D3(BJ)": 174.1, "r²SCAN-D4": 173.0, "LC-ωPBE-D3(BJ)": 198.5, "ωB97M-V in C-PCM": 189.5}, "range_over_the_methods_kJ_per_mol": 25.5, "that_range_as_percent_of_ωB97M-V's_barrier": 14, "by_ωB97M-V_it_runs": "from the separate reactants to saddle 1", "its_parts_by_ωB97M-V_kJ_per_mol": {"energy_in_a_vacuum": 157.4, "the_continuum": -31.6, "zero_point_energy": 4.0, "thermal_enthalpy": -1.0, "minus_T_times_entropy": 57.5}, "the_same_rise_by_the_structures'_B3LYP-D4_kJ_per_mol": 190.2}, "rates": [{"celsius": 25, "barrier_by_ωB97M-V_kJ_per_mol": 186.4, "log10_of_the_rate_per_second_with_1_mol_per_L_of_etchant": {"ωB97M-V": -19.9, "PBE0-D3(BJ)": -17.7, "r²SCAN-D4": -17.5, "LC-ωPBE-D3(BJ)": -22.0, "ωB97M-V in C-PCM": -20.4}, "log10_of_the_dilute_rate_constant_from_the_separate_reactants_by_ωB97M-V_L_per_mol_s": -19.9}, {"celsius": 80, "barrier_by_ωB97M-V_kJ_per_mol": 196.8, "log10_of_the_rate_per_second_with_1_mol_per_L_of_etchant": {"ωB97M-V": -16.2, "PBE0-D3(BJ)": -14.4, "r²SCAN-D4": -14.3, "LC-ωPBE-D3(BJ)": -18.0, "ωB97M-V in C-PCM": -16.7}}], "another_path": {"mechanism": "direct: no adduct of the new group was found to lie on the path", "points": ["the reactants' complex", {"point": "saddle 3", "what": "Between the two ends of its descents, Ge2–O10 forms, Ge2–Si5 breaks, H23 moves from O6 to Si5, H26 moves from N7 to O6, H31 moves from O9 to N7 and H33 moves from O10 to O9.", "unstable_mode_per_cm": "1442i", "that_mode_mostly_changes": ["O6–H23", "Si5–H23"], "free_energy_at_25_C_kJ_per_mol": {"ωB97M-V": 187.8, "PBE0-D3(BJ)": 185.2, "r²SCAN-D4": 177.0, "LC-ωPBE-D3(BJ)": 190.4, "ωB97M-V in C-PCM": 202.3}, "energy_without_thermal_terms_by_ωB97M-V_kJ_per_mol": 143.7, "centre": "Ge2", "centre's_charge": 0.29, "centre's_neighbours": [{"atoms": "Ge2–Si5", "group": "SiH₃, which leaves", "length_ang": 3.793, "bond_order": 0, "charge": 0.08}, {"atoms": "Ge2–Si1", "group": "SiH₃", "length_ang": 2.398, "bond_order": 0.97, "charge": 0.45, "angle_from_the_leaving_atom": 75}, {"atoms": "Ge2–Si3", "group": "SiH₃", "length_ang": 2.411, "bond_order": 0.96, "charge": 0.43, "angle_from_the_leaving_atom": 88}, {"atoms": "Ge2–Si4", "group": "SiH₃", "length_ang": 2.404, "bond_order": 0.96, "charge": 0.42, "angle_from_the_leaving_atom": 71}, {"atoms": "Ge2–O10", "group": "OH", "length_ang": 1.877, "bond_order": 0.69, "charge": -0.84, "hydrogen_bonds_accepted": 1, "angle_from_the_leaving_atom": 166}], "other_changing_bonds": [{"atoms": "Si5–H23", "length_ang": 1.783, "bond_order": 0.64}, {"atoms": "O6–H23", "length_ang": 1.333, "bond_order": 0.32}, {"atoms": "O6–H26", "length_ang": 1.551, "bond_order": 0.19}, {"atoms": "N7–H26", "length_ang": 1.094, "bond_order": 0.68}]}, "the products' complex"], "barrier_at_25_C_kJ_per_mol": {"ωB97M-V": 187.8, "PBE0-D3(BJ)": 185.2, "r²SCAN-D4": 177.0, "LC-ωPBE-D3(BJ)": 190.4, "ωB97M-V in C-PCM": 202.3}}, "net_reaction": {"about": "That bond's reaction with the neutral reagent, between separate molecules in the continuum with no explicit water, each at 1 mol/L but for water, which is pure. Against eight measured equilibria, ωB97M-V's net reactions are 28 kJ/mol (109%) too favourable for the four in which HF replaces a borate's OH, and 6 (47%) off on average for the rest.", "smiles": "O + [SiH3][Ge]([SiH3])([SiH3])[SiH3] >> [OH][Ge]([SiH3])([SiH3])[SiH3] + [SiH4]", "free_energy_at_25_C_kJ_per_mol": {"ωB97M-V": 16.4, "PBE0-D3(BJ)": 32.1, "r²SCAN-D4": 20.3, "LC-ωPBE-D3(BJ)": 28.1, "CCSD(T)": 25.6, "ωB97M-V in C-PCM": 15.9}, "energy_without_thermal_terms_by_ωB97M-V_kJ_per_mol": 36.0}, "other_saddles_or_held_points": {"about": "These are the structures' own B3LYP-D4 energies, with no thermal terms, above the reactants' complex. None is on the paths above.", "list": [{"between": ["the reactants' complex", "an adduct"], "is_a_saddle": true, "energy_kJ_per_mol": 133.7, "changing_bonds_ang": ["Si–Ge 2.62", "Ge–O 2.19"]}]}, "starts_in_the_search": 9248, "series": ["Ge–SiH₃, with H or SiH₃ on the centre, in which what changes is the number of SiH₃ groups on the centre", "Ge–SiH₃, with OH or SiH₃ on the centre, in which what changes is the number of SiH₃ groups on the centre", "Ge–SiH₃, with F or SiH₃ on the centre, in which what changes is the number of SiH₃ groups on the centre", "Ge–SiH₃, with SiH₃ or OSiH₃ on the centre, in which what changes is the number of OSiH₃ groups on the centre", "Ge(SiH₃)₃–SiH₃ with each etchant"], "structures_ang": {"the separate cluster": ["Si 1.268 1.819 0.888", "Ge 0.002 -0.004 -0.002", "Si 0.537 -2.006 1.189", "Si -2.330 0.462 0.237", "Si 0.527 -0.278 -2.317", "H 2.724 1.554 0.752", "H 0.945 3.075 0.163", "H 0.954 2.010 2.329", "H 1.985 -2.316 1.057", "H 0.217 -1.847 2.632", "H -0.244 -3.152 0.654", "H -2.687 1.705 -0.496", "H -3.142 -0.658 -0.306", "H -2.676 0.644 1.672", "H -0.240 -1.415 -2.892", "H 1.978 -0.551 -2.487", "H 0.184 0.956 -3.072"], "the reactants' complex": ["Si 0.053 2.089 -1.880", "Ge -1.228 1.691 0.100", "Si -0.090 2.595 1.999", "Si -3.322 2.829 -0.118", "Si -1.678 -0.647 0.312", "O 0.968 -0.948 2.815", "N 0.265 -2.235 -2.737", "O 2.116 -2.534 -0.776", "O 2.489 -0.235 0.650", "O 1.202 -3.550 1.689", "H -0.562 1.401 -3.045", "H 1.436 1.569 -1.707", "H 0.133 3.544 -2.173", "H -0.198 4.078 1.970", "H 1.349 2.233 1.994", "H -0.708 2.105 3.258", "H -3.103 4.291 -0.281", "H -4.065 2.329 -1.305", "H -4.164 2.612 1.088", "H -2.636 -1.047 -0.754", "H -0.448 -1.454 0.165", "H -2.299 -0.934 1.631", "H -0.619 -2.680 -2.477", "H 1.495 -0.770 3.608", "H 0.542 -2.637 -3.635", "H 1.509 -0.594 2.066", "H 0.052 -1.250 -2.912", "H 1.439 -2.435 -1.528", "H 2.906 -2.926 -1.178", "H 2.182 0.513 0.116", "H 2.379 -1.030 0.071", "H 1.514 -3.268 0.801", "H 1.090 -2.704 2.173"], "saddle 1": ["Si -1.527 -0.154 1.324", "Ge -1.016 0.651 -0.965", "Si -2.293 2.681 -0.999", "Si -1.974 -1.151 -2.228", "Si 0.129 1.458 -3.424", "O 1.801 1.705 1.854", "N 1.650 -2.670 2.268", "O 0.850 0.615 -0.424", "O 1.685 -1.959 -0.429", "O 1.751 -0.276 3.714", "H -1.114 0.752 2.438", "H -0.980 -1.502 1.670", "H -3.013 -0.287 1.446", "H -1.384 3.828 -0.725", "H -3.366 2.709 0.038", "H -2.921 2.904 -2.329", "H -2.420 -0.708 -3.577", "H -0.925 -2.194 -2.415", "H -3.125 -1.805 -1.541", "H -0.957 1.988 -4.326", "H 1.191 2.530 -3.541", "H 0.719 0.346 -4.262", "H 2.705 1.987 1.648", "H 1.448 1.321 1.005", "H 2.467 -3.245 2.498", "H 1.673 -1.780 2.828", "H 1.649 -2.444 1.240", "H 1.375 -1.013 -0.440", "H 1.370 1.015 -1.145", "H 1.769 0.465 3.052", "H 1.044 -2.435 -0.979", "H 0.799 -3.194 2.501", "H 0.937 -0.137 4.221"], "intermediate 1": ["Si -0.914 -2.503 -0.037", "Ge -1.028 -0.280 -0.928", "Si -1.200 -0.298 -3.323", "Si -2.775 1.012 0.098", "Si 1.458 2.380 -2.970", "O 2.542 -1.040 0.510", "N 1.594 -1.673 3.058", "O -0.465 0.174 3.503", "O 0.511 2.023 1.774", "O 0.577 0.519 -0.461", "H -2.169 -3.217 -0.390", "H 0.241 -3.240 -0.611", "H -0.784 -2.472 1.441", "H -2.365 -1.161 -3.663", "H -1.447 1.053 -3.886", "H 0.014 -0.889 -3.939", "H -2.561 2.458 -0.172", "H -2.800 0.793 1.567", "H -4.087 0.601 -0.469", "H 1.682 1.784 -4.355", "H 0.501 3.493 -3.384", "H 2.729 3.223 -2.907", "H 2.644 -1.797 -0.087", "H 1.838 -0.473 0.095", "H 0.793 -1.021 3.254", "H 2.332 -1.533 3.756", "H 1.973 -1.480 2.095", "H -0.026 2.808 1.593", "H -1.324 -0.126 3.167", "H 0.900 1.109 -1.237", "H 0.538 1.518 0.917", "H -0.187 0.897 2.882", "H 1.266 -2.643 3.111"], "saddle 2": ["Si -0.907 -2.528 -0.063", "Ge -1.027 -0.276 -0.887", "Si -1.268 -0.279 -3.280", "Si -2.838 0.926 0.139", "Si 1.584 2.266 -2.796", "O 2.496 -0.959 0.414", "N 1.630 -1.605 2.973", "O -0.412 0.244 3.484", "O 0.453 2.077 1.691", "O 0.533 0.560 -0.462", "H -2.152 -3.259 -0.420", "H 0.252 -3.247 -0.655", "H -0.765 -2.540 1.416", "H -2.489 -1.060 -3.623", "H -1.428 1.091 -3.833", "H -0.103 -0.928 -3.936", "H -2.696 2.383 -0.121", "H -2.861 0.709 1.610", "H -4.137 0.467 -0.421", "H 1.825 1.582 -4.122", "H 0.701 3.421 -3.212", "H 2.907 2.965 -2.574", "H 2.580 -1.711 -0.191", "H 1.752 -0.394 0.036", "H 0.838 -0.950 3.193", "H 2.387 -1.472 3.651", "H 1.984 -1.409 1.999", "H -0.124 2.832 1.503", "H -1.281 -0.071 3.192", "H 0.964 1.244 -1.415", "H 0.474 1.536 0.842", "H -0.170 0.961 2.838", "H 1.300 -2.574 3.031"], "the products' complex": ["Si 0.484 0.429 -3.331", "Ge 0.521 -0.079 -0.981", "Si 1.746 1.559 0.271", "Si 1.055 -2.381 -0.548", "Si 2.782 -1.298 3.031", "O -2.012 2.738 -0.599", "N -2.875 -1.511 -1.746", "O -1.224 0.149 -0.408", "O -1.553 2.901 2.190", "O -1.482 0.074 2.286", "H 0.008 1.822 -3.532", "H 1.845 0.292 -3.912", "H -0.438 -0.501 -4.033", "H 1.291 2.917 -0.125", "H 3.191 1.420 -0.041", "H 1.539 1.382 1.729", "H 0.772 -2.717 0.871", "H 0.216 -3.245 -1.419", "H 2.487 -2.644 -0.840", "H 3.558 -0.344 3.861", "H 1.332 -1.077 3.247", "H 3.133 -2.689 3.411", "H 3.108 -1.083 1.601", "H -1.742 1.783 -0.590", "H -3.585 -1.943 -1.151", "H -2.348 -2.274 -2.179", "H -1.338 3.178 -1.139", "H -1.860 -0.475 -0.903", "H -3.373 -1.032 -2.501", "H -1.497 1.932 2.338", "H -1.703 2.968 1.222", "H -0.647 -0.283 2.624", "H -1.392 0.033 1.297"], "saddle 3": ["Si 0.147 2.351 -0.344", "Ge 0.893 0.252 -1.232", "Si 1.270 0.383 -3.610", "Si -0.074 -1.861 -0.616", "Si -2.830 0.322 -1.957", "O -2.549 0.508 1.137", "N -0.681 0.000 2.936", "O 1.702 -2.764 2.867", "O 2.105 -0.101 2.196", "O 2.590 0.217 -0.430", "H -1.132 2.779 -0.956", "H 0.021 2.317 1.132", "H 1.200 3.339 -0.703", "H 0.705 1.639 -4.164", "H 0.654 -0.774 -4.308", "H 2.736 0.367 -3.862", "H -0.658 -1.864 0.745", "H 1.041 -2.846 -0.652", "H -1.103 -2.278 -1.599", "H -1.569 0.383 -2.792", "H -3.607 1.495 -2.506", "H -3.543 -0.861 -2.567", "H -2.626 0.373 -0.187", "H -2.819 1.431 1.260", "H -0.791 0.675 3.700", "H -1.416 0.217 2.156", "H -0.849 -0.939 3.312", "H 1.868 -1.824 2.622", "H 0.779 -2.918 2.619", "H 2.729 0.409 2.732", "H 0.297 0.045 2.589", "H 3.135 -0.512 -0.765", "H 2.375 0.037 1.249"]}, "run_times": ["search by a learned potential (OrbMol-v2) plus a model of solvation (33 atoms): 927 s on 32 vCPUs (AMD EPYC).", "convergence of saddles, with the descents to their ends, by B3LYP-D4 in C-PCM water, in PySCF, 5 runs (33 atoms): 910 to 7,570 s each on 16 vCPUs (AMD EPYC, Intel Xeon).", "relaxation of the lowest candidates by B3LYP-D4 in C-PCM water, in PySCF, 4 runs (33 atoms): 53 to 798 s each on 16 vCPUs (AMD EPYC, Intel Xeon).", "vibrations by B3LYP-D4 in C-PCM water, in PySCF, 6 runs (33 atoms): 858 to 1,264 s each on 32 vCPUs (AMD EPYC, Intel Xeon).", "def2-TZVPD single points in PySCF, in four functionals in SMD water, and in ωB97M-V also in C-PCM and a vacuum, 8 runs (33 atoms): 683 to 1,126 s each on 8 vCPUs (AMD EPYC, Intel Xeon).", "search by a learned potential (OrbMol-v2) plus a model of solvation, 3 runs (15 to 17 atoms): 30 to 433 s each on 16 vCPUs (AMD EPYC).", "relaxation of the lowest candidates by B3LYP-D4 in C-PCM water, in PySCF (17 atoms): 152 s on 8 vCPUs (AMD EPYC).", "vibrations by B3LYP-D4 in C-PCM water, in PySCF, 2 runs (15 to 17 atoms): 193 to 336 s each on 16 vCPUs (AMD EPYC).", "relaxation of the lowest candidates by B3LYP-D4 in C-PCM water, in PySCF, 4 runs (3 to 16 atoms): 15 to 155 s each on 4 vCPUs (AMD EPYC).", "vibrations by B3LYP-D4 in C-PCM water, in PySCF, 3 runs (3 to 16 atoms): 7 to 267 s each on 4 vCPUs (AMD EPYC).", "search by a learned potential (OrbMol-v2) plus a model of solvation, 2 runs (3 to 5 atoms): 10 to 16 s each on 4 vCPUs (AMD EPYC).", "def2-TZVPD single points in PySCF, in four functionals in SMD water, and in ωB97M-V also in C-PCM and a vacuum, 5 runs (3 to 17 atoms): 18 to 193 s each on 4 vCPUs (AMD EPYC)."]}